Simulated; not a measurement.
{"formula": "CsKWF6", "space_group": "P-31c", "property": "electric field gradients and quadrupole couplings", "method": {"name": "r²SCAN+U (U = 3 eV on W)", "program": "dft", "known_error": "In our tests on 74 crystals, none a known magnet or with a U, 83 quadrupole couplings lay typically 10% from the measured ones, but small ones can be far off, and in four salts with nearly degenerate d orbitals Fe's Mössbauer splittings were mostly 1.6 to 3 times too large."}, "notes": ["The gradients are for atoms at rest. Vzz is the tensor's principal value of largest size. A coupling is the size of eQVzz/h, for the isotope's tabulated quadrupole moment Q (Stone, IAEA, INDC(NDS)-0833, 2021).", "Spin–orbit coupling is left out, which can move the gradients at and beside W. In our tests it moved some heavy elements' by next to nothing, and Bi's in Bi₂Se₃ by over half.", "We haven't compared a gradient at W with measurement, so the known error doesn't cover it.", "The gradients are those of the magnetic state, whose order, uneven filling of the orbitals or slight distortion can give a site a gradient or an asymmetry that the structure's symmetry forbids. Where it makes a site's atoms differ, the largest is given. An NQR line leaves out the hyperfine field of that order, which would split it.", "The remaining notes are on the crystal's structure and ground state.", "The gap in r²SCAN+U may be too narrow, but a U on Mo or W can also open a gap in a crystal that is really a metal.", "The magnetic orders were compared without spin–orbit coupling, which is strong on W, and can change which is lowest.", "r²SCAN+U can choose the wrong magnetic order, or give one to a crystal that really has none."], "caution": "The crystal's structure or ground state is in some doubt; see the notes after the results.", "structure": {"cell": {"a": 6.354, "c": 11.736}, "sites": [["Cs", "2b", 0, 0, 0], ["K", "2c", "1/3", "2/3", 0.25], ["W", "2d", "2/3", "1/3", 0.25], ["F", "12i", 0.0767, 0.4152, 0.6519]], "relaxed_in": "r²SCAN+U (U = 3 eV on W)", "starting_structure": "a calculated one from the Alexandria database"}, "values": {"sites": {"Cs": {"Vzz_1e21_V_per_m2": -0.44, "asymmetry": 0.0, "isotope": "133Cs", "quadrupole_coupling_size_MHz": 0.037, "highest_NQR_line_MHz": 0.008}, "K": {"Vzz_1e21_V_per_m2": 1.83, "asymmetry": 0.0, "Vzz_axis": "along c", "isotope": "39K", "quadrupole_coupling_size_MHz": 2.66, "highest_NQR_line_MHz": 1.33}, "W": {"Vzz_1e21_V_per_m2": 37.6, "asymmetry": 0.0}, "F": {"Vzz_1e21_V_per_m2": 8.02, "asymmetry": 0.41}}}, "ground_state": {"method": "r²SCAN+U", "program": "dft", "energy_above_hull_meV_per_atom": 36, "magnetic_order": "ferromagnetic", "kind_of_order_is_decided_in_this_method": false}, "notes_on_the_results": {"notes": ["The remaining notes are on the crystal's structure and ground state.", "The lowest calculated mixture of competing phases rests on the fitted energy of W, with which that metal's compounds are usually off by 0.1 eV for each of its atoms, and seldom by over 0.3. Alloys and other metal-rich compounds of W are left out in r²SCAN+U, and one of them might lower the mixture.", "The magnetic order is undecided, since the lowest states are too close to rank with confidence.", "The gap depends on the order: in r²SCAN+U and on the same k-points, another state, with opposed spins and no net moment, has a gap that is 0.05 eV wider.", "The electrons with a U may settle in several states, and this is the lowest that a search found in this cell."]}, "run_times": {"this_property": ["r²SCAN+U single point with electric field gradients (18 atoms, 144 k-points, spin-polarised): 44 s on 16 vCPUs (Intel Xeon)."]}}